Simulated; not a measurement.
{"material": "amorphous SiO₂/largely crystalline HfO₂ with an oxide layer of 50% Ge and 50% Zr", "family": "dipole layers between amorphous silica and largely crystalline hafnia", "design": {"dopant": "Ge", "codopant": "Zr", "share": 50}, "added_cations_1e14_per_cm2": {"Ge": 3.63, "Zr": 3.63}, "method": "Learned potentials made this structure. NEP89 quenched the two films, and PET-MAD relaxed them, and then, with every mass set to 25 u, melted the middle of the stack at 5000 K, held it at 3200 K for 4.5 ps, cooled it to 1400 K in 9 ps and then to 100 K, and relaxed it. r²SCAN at 500 eV (PAW, Γ point, dipole correction) then relaxed it for up to 12 steps, towards 0.12 eV/Å. Atoms tagged 0 stayed where the potentials put them, and those tagged 2 moved as one body. The undoped stacks' and crystalline oxides' values were calculated beforehand in the DFT code, with the same PAW files. A threshold shift is the vacuum step of a blank, which is the same stack with a layer of HfO₂, less this stack's.", "check_against_measurements": "This method missed its check: for six elements, differences between mean shifts were 0.32 V off, where 0.25 was allowed and predicting no change gives 0.44. That supports a large change's direction, and not its size. The other quantities are unchecked. No measured shift was compared for Ge. No measured shift was compared for Zr.", "limits": "There is no silicon channel, gate metal or fixed charge, and the layer was put at the interface by hand. The potentials have no explicit long-range electrostatics. PET-MAD's energies favour large dipoles more than r²SCAN's do, so it probably exaggerates differences between layers. The slab's free faces can set its gap. The melt's height is fixed by an assumed volume for each oxide, which the added thickness mostly repeats.", "note": "This is one small glass. Its step scatters from glass to glass by 0.6 to 1.2 V, depending on the layer, so only the mean of many is a prediction. A state's shares are as the DFT code divides it among the atoms, and another division would give other shares.", "zero_of_the_shifts": "The blank only adds HfO₂ to HfO₂, which should shift nothing, yet its vacuum step lies 0.26 ± 0.05 V from that of the stack with no layer, for an unknown cause. So the zero of these shifts is unsure by about that much, and those from the blank were mostly more negative than the measured ones. This layer's mean shift is negative from the blank and positive from the stack with no layer, so the calculation doesn't show which way it moves a threshold.", "threshold_shift_of_all_cells_V": {"mean": -0.046, "standard_error": 0.062, "cells": 127, "mean_from_the_stack_with_no_layer": 0.218}, "r2SCAN": {"vacuum_step_hafnia_less_silica_eV": -0.957, "slab_gap_eV": 4.341, "highest_filled_state_shares": {"O": 0.95, "Si": 0.0, "Hf": 0.02, "Ge": 0.02, "Zr": 0.01}, "lowest_empty_state_shares": {"O": 0.46, "Si": 0.0, "Hf": 0.4, "Ge": 0.11, "Zr": 0.03}, "threshold_shift_V": -0.703, "largest_force_left_eV_per_angstrom": 0.404, "dopants": {"Ge": {"effective_coordination_number": 4.07, "oxygen_bond_angstrom": 1.781, "share_of_its_oxygens_on_Si": 0.12, "share_of_its_oxygens_on_Hf": 0.71}, "Zr": {"effective_coordination_number": 4.72, "oxygen_bond_angstrom": 2.017, "share_of_its_oxygens_on_Si": 0.26, "share_of_its_oxygens_on_Hf": 0.58}}, "Si_O_Si_bridges": 45, "oxygens_on_one_Si": 6, "O_O_bonds": 0}, "structure_from_the_learned_potentials": {"cell_angstrom": [10.5, 10.5, 29.0], "elements": "O O O O O O Si O O O O Si O Si O O O O O O Si Si O O O Si O O Si Si O O Si O O O Si Si O O O Si O Si O Si O O O O O Si Si Si O O Si Si O Si O Si O Si O O O Si O O O Si O Hf Hf O O Hf O Hf Hf O O Hf O O Hf O O O O O Hf Hf Hf O O O O O O Hf O Hf O O O Hf O Hf O Hf Hf Hf O O Hf O O O O O O Hf O O O O O O O O Hf O O O Hf Hf O O Hf Hf O O O Ge O Zr O Ge O O O O O Zr O O O Ge O Zr O O Ge O Zr O", "tags": "011100101001001010101011100101000010110010110100011001110010010011011101122211221122222221111111222122221222111221111121211112221121122121222111111111111111111111111111", "positions_angstrom": [[5.513, 0.102, 5.509], [9.774, 0.83, 10.043], [0.079, 6.353, 12.119], [6.307, 6.976, 10.144], [1.048, 9.253, 6.273], [4.401, 6.578, 8.397], [4.32, 3.471, 9.627], [0.268, 1.223, 5.468], [5.218, 0.106, 12.556], [9.171, 1.807, 7.454], [7.974, 6.078, 5.34], [4.431, 0.739, 13.804], [6.774, 4.021, 6.318], [9.333, 6.546, 8.082], [7.76, 0.701, 11.864], [2.059, 8.61, 8.586], [9.875, 9.867, 12.533], [5.366, 3.629, 8.4], [9.355, 6.528, 9.699], [2.837, 3.448, 8.96], [5.143, 7.669, 9.292], [8.251, 4.642, 6.119], [4.525, 4.707, 10.662], [8.033, 6.541, 12.052], [4.284, 4.087, 13.222], [6.03, 10.327, 8.523], [4.247, 4.987, 6.355], [6.213, 0.057, 10.071], [10.263, 1.562, 8.607], [2.571, 8.942, 10.107], [8.074, 7.434, 7.527], [4.642, 2.486, 6.101], [9.298, 1.867, 5.834], [9.106, 3.44, 5.397], [9.822, 1.823, 12.714], [2.879, 0.58, 6.008], [6.487, 10.271, 11.632], [1.535, 6.366, 11.407], [4.71, 0.629, 7.983], [7.489, 8.835, 5.413], [3.267, 1.592, 12.932], [4.408, 0.924, 6.393], [1.674, 7.915, 10.964], [3.006, 1.478, 11.284], [7.22, 0.104, 7.47], [4.303, 5.279, 12.175], [5.75, 8.758, 8.286], [9.016, 5.047, 7.508], [2.831, 7.26, 6.452], [1.798, 2.578, 11.12], [2.564, 10.49, 10.704], [1.318, 0.357, 6.388], [1.547, 7.996, 7.179], [1.507, 3.61, 9.866], [2.822, 5.984, 12.295], [1.398, 5.182, 10.266], [7.268, 7.373, 6.094], [4.265, 6.544, 6.775], [6.762, 8.736, 12.012], [5.257, 3.793, 6.787], [1.049, 0.831, 7.925], [6.604, 7.165, 11.725], [5.643, 7.14, 6.133], [7.098, 10.354, 5.858], [4.315, 2.08, 10.508], [4.109, 8.438, 10.274], [0.276, 7.023, 7.462], [9.382, 0.655, 11.662], [5.419, 6.413, 12.53], [0.236, 3.061, 9.06], [8.124, 0.929, 5.196], [9.269, 5.938, 11.214], [2.193, 1.998, 20.1], [0.446, 1.902, 23.373], [0.447, 7.157, 23.371], [5.699, 3.055, 23.795], [0.574, 4.631, 18.216], [6.145, 8.227, 17.532], [9.2, 8.307, 23.796], [9.197, 9.742, 22.268], [4.457, 5.761, 16.396], [9.012, 1.97, 19.427], [2.191, 8.305, 23.798], [7.446, 7.158, 23.376], [7.446, 0.653, 21.787], [3.946, 0.653, 21.785], [2.196, 4.491, 22.275], [5.697, 8.306, 23.804], [9.197, 5.864, 23.745], [5.616, 4.793, 20.15], [5.781, 2.068, 19.94], [7.526, 9.69, 18.278], [9.209, 8.66, 18.675], [2.238, 3.382, 18.644], [7.286, 0.747, 19.586], [9.26, 7.232, 20.11], [7.45, 3.379, 21.98], [3.946, 5.904, 21.79], [0.45, 5.896, 21.792], [2.955, 10.367, 17.487], [0.448, 3.37, 21.982], [3.946, 7.155, 23.376], [5.694, 0.615, 23.742], [2.195, 9.74, 22.266], [3.89, 4.886, 18.184], [0.446, 8.62, 21.973], [2.199, 5.862, 23.746], [5.698, 4.495, 22.27], [6.627, 1.655, 17.574], [3.927, 0.802, 19.691], [3.898, 2.288, 18.251], [5.696, 9.743, 22.272], [9.2, 4.493, 22.274], [7.504, 6.052, 19.666], [2.227, 7.235, 19.577], [9.289, 4.627, 19.973], [4.076, 6.273, 19.699], [5.543, 10.052, 20.059], [2.194, 3.052, 23.803], [0.85, 0.383, 15.373], [3.947, 3.378, 21.985], [9.207, 10.058, 20.192], [2.219, 4.748, 20.179], [2.094, 8.557, 17.989], [7.918, 7.202, 17.939], [9.195, 0.612, 23.74], [3.947, 8.626, 21.987], [0.446, 0.646, 21.788], [0.609, 2.199, 18.184], [5.854, 9.73, 16.283], [7.445, 5.905, 21.792], [5.838, 7.277, 19.506], [0.501, 0.758, 19.658], [9.197, 3.054, 23.8], [5.695, 5.864, 23.744], [8.108, 0.693, 15.22], [7.447, 1.909, 23.369], [0.473, 6.036, 19.678], [7.446, 8.627, 21.985], [2.195, 0.61, 23.738], [3.945, 1.905, 23.371], [7.794, 5.006, 16.147], [2.288, 9.966, 20.047], [1.677, 7.87, 16.113], [9.165, 4.341, 11.368], [0.018, 7.286, 16.131], [7.254, 4.718, 18.232], [9.478, 3.701, 13.239], [0.185, 7.288, 17.982], [2.488, 0.59, 15.931], [9.515, 8.684, 15.742], [2.697, 2.324, 15.851], [5.448, 1.538, 14.786], [9.573, 5.951, 15.664], [7.956, 4.124, 14.399], [5.647, 3.422, 18.383], [4.078, 7.507, 17.694], [2.918, 5.262, 15.366], [3.495, 10.284, 14.716], [9.648, 3.374, 18.449], [6.198, 6.763, 16.103], [2.645, 3.639, 14.322], [0.811, 3.972, 13.831], [8.926, 3.5, 16.891], [6.548, 0.804, 16.006], [0.392, 9.785, 18.255], [9.708, 10.277, 14.548], [5.678, 4.195, 16.355]]}, "structure_after_r2SCAN": {"cell_angstrom": [10.5, 10.5, 29.0], "elements": "O O O O O O Si O O O O Si O Si O O O O O O Si Si O O O Si O O Si Si O O Si O O O Si Si O O O Si O Si O Si O O O O O Si Si Si O O Si Si O Si O Si O Si O O O Si O O O Si O Hf Hf O O Hf O Hf Hf O O Hf O O Hf O O O O O Hf Hf Hf O O O O O O Hf O Hf O O O Hf O Hf O Hf Hf Hf O O Hf O O O O O O Hf O O O O O O O O Hf O O O Hf Hf O O Hf Hf O O O Ge O Zr O Ge O O O O O Zr O O O Ge O Zr O O Ge O Zr O", "tags": "011100101001001010101011100101000010110010110100011001110010010011011101122211221122222221111111222122221222111221111121211112221121122121222111111111111111111111111111", "positions_angstrom": [[5.513, 0.102, 5.509], [9.748, 0.757, 9.946], [0.083, 6.368, 12.12], [6.328, 6.938, 10.108], [1.048, 9.253, 6.273], [4.401, 6.578, 8.397], [4.326, 3.429, 9.628], [0.268, 1.223, 5.468], [5.193, -0.11, 12.279], [9.171, 1.807, 7.454], [7.974, 6.078, 5.34], [4.394, 0.376, 13.565], [6.774, 4.021, 6.318], [9.333, 6.546, 8.082], [7.813, 0.684, 11.87], [2.059, 8.61, 8.586], [9.823, 9.579, 12.191], [5.366, 3.629, 8.4], [9.372, 6.501, 9.698], [2.837, 3.448, 8.96], [5.162, 7.659, 9.283], [8.251, 4.642, 6.119], [4.522, 4.514, 10.847], [8.031, 6.387, 12.021], [4.289, 4.345, 13.595], [6.03, 10.327, 8.523], [4.247, 4.987, 6.355], [6.359, 0.037, 10.028], [10.263, 1.562, 8.607], [2.584, 8.881, 10.096], [8.074, 7.434, 7.527], [4.642, 2.486, 6.101], [9.298, 1.867, 5.834], [9.106, 3.44, 5.397], [10.027, 1.641, 12.548], [2.879, 0.58, 6.008], [6.606, 10.194, 11.566], [1.544, 6.33, 11.422], [4.71, 0.629, 7.983], [7.489, 8.835, 5.413], [3.386, 1.493, 12.799], [4.408, 0.924, 6.393], [1.698, 7.863, 10.957], [3.048, 1.391, 11.157], [7.22, 0.104, 7.47], [4.314, 5.295, 12.271], [5.75, 8.758, 8.286], [9.016, 5.047, 7.508], [2.831, 7.26, 6.452], [1.871, 2.512, 11.077], [2.551, 10.428, 10.648], [1.318, 0.357, 6.388], [1.547, 7.996, 7.179], [1.514, 3.582, 9.876], [2.84, 5.971, 12.3], [1.414, 5.146, 10.294], [7.268, 7.373, 6.094], [4.265, 6.544, 6.775], [6.955, 8.67, 11.952], [5.257, 3.793, 6.787], [1.049, 0.831, 7.925], [6.66, 7.112, 11.681], [5.643, 7.14, 6.133], [7.098, 10.354, 5.858], [4.353, 1.971, 10.383], [4.128, 8.404, 10.275], [0.276, 7.023, 7.462], [9.423, 0.528, 11.559], [5.428, 6.445, 12.48], [0.24, 3.048, 9.079], [8.124, 0.929, 5.196], [9.312, 5.865, 11.197], [2.256, 1.116, 19.358], [0.517, 0.988, 22.722], [0.518, 6.243, 22.72], [5.77, 2.141, 23.144], [0.581, 3.712, 17.602], [6.135, 7.406, 17.001], [9.271, 7.392, 23.145], [9.268, 8.828, 21.616], [4.496, 4.926, 15.724], [9.057, 1.108, 18.787], [2.262, 7.39, 23.146], [7.517, 6.244, 22.725], [7.517, -0.261, 21.136], [4.017, -0.262, 21.134], [2.268, 3.577, 21.624], [5.768, 7.392, 23.153], [9.268, 4.95, 23.094], [5.704, 3.923, 19.552], [5.824, 1.162, 19.412], [7.607, 8.794, 17.595], [9.288, 7.757, 17.927], [2.299, 2.497, 17.87], [7.364, -0.146, 18.969], [9.337, 6.363, 19.398], [7.521, 2.465, 21.329], [4.017, 4.99, 21.138], [0.52, 4.981, 21.141], [2.952, 9.566, 16.942], [0.519, 2.456, 21.331], [4.017, 6.241, 22.725], [5.764, -0.299, 23.09], [2.266, 8.826, 21.615], [4.039, 4.018, 17.612], [0.517, 7.705, 21.322], [2.27, 4.948, 23.095], [5.769, 3.581, 21.619], [6.797, 0.843, 17.12], [3.991, -0.074, 19.04], [4.035, 1.41, 17.612], [5.767, 8.829, 21.621], [9.271, 3.579, 21.623], [7.607, 5.166, 19.07], [2.261, 6.369, 18.955], [9.368, 3.757, 19.41], [4.092, 5.389, 19.075], [5.606, 9.126, 19.336], [2.265, 2.138, 23.152], [0.727, -0.36, 15.009], [4.018, 2.464, 21.334], [9.26, 9.147, 19.509], [2.302, 3.862, 19.496], [2.17, 7.674, 17.358], [7.958, 6.221, 17.235], [9.266, -0.302, 23.089], [4.018, 7.712, 21.336], [0.517, -0.269, 21.137], [0.622, 1.281, 17.525], [5.671, 8.984, 15.849], [7.516, 4.991, 21.141], [5.906, 6.359, 18.862], [0.559, -0.132, 19.008], [9.268, 2.14, 23.149], [5.766, 4.95, 23.093], [8.0, -0.21, 14.743], [7.518, 0.995, 22.718], [0.547, 5.114, 19.04], [7.517, 7.712, 21.334], [2.266, -0.304, 23.087], [4.016, 0.991, 22.72], [7.736, 4.349, 15.756], [2.349, 9.065, 19.422], [1.724, 7.14, 15.388], [9.278, 4.267, 11.301], [0.141, 6.391, 15.458], [7.452, 3.713, 17.754], [9.484, 3.473, 13.14], [0.309, 6.344, 17.282], [2.353, -0.084, 15.519], [9.518, 7.787, 15.365], [2.458, 1.679, 15.566], [5.406, 0.988, 14.645], [9.61, 5.137, 14.868], [7.722, 3.669, 13.922], [5.706, 2.584, 17.906], [4.086, 6.68, 17.096], [2.57, 4.381, 15.576], [3.346, 9.823, 14.18], [9.67, 2.477, 17.742], [6.166, 6.045, 15.507], [2.499, 3.159, 14.1], [0.948, 3.832, 13.344], [9.032, 2.757, 16.138], [6.511, -0.016, 15.627], [0.464, 8.88, 17.626], [9.644, 9.432, 14.192], [5.794, 3.466, 15.909]]}, "run_times": ["melt and quench of 2 cells with the learned potential PET-MAD, 64 runs (168 atoms): 2,109 to 6,136 s each on 4 vCPUs (AMD EPYC, Intel Xeon).", "r²SCAN relaxation, 128 runs (168 atoms): 109 to 1,569 s each on 16 vCPUs (AMD EPYC, Intel Xeon).", "HSE06 single point, 4 runs (168 atoms): 424 to 1,477 s each on 16 vCPUs (AMD EPYC, Intel Xeon)."]}